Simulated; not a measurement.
{"formula": "BaLa2ZnO5", "space_group": "I4/mcm", "property": "the electronic and static permittivities, Born charges and optical vibrations at Γ", "method": {"name": "the dielectric response, starting from the crystal as relaxed in LDA", "program": "our DFT code", "run_in": "LDA", "as_run": ["Our DFT code calculated the response to a field and the vibrations at Γ by perturbation theory in LDA, for the relaxed crystal. The k-mesh may be coarse for the vibrations. It wasn't refined further, since a small error in their forces would change the static permittivity by under 4%."], "by_quantity": ["birefringence: LDA, of the electrons alone, at long wavelengths; in size", "refractive index: LDA, of the electrons alone, at long wavelengths"], "in_general": "Perturbation theory gives the electronic permittivity and, except in most magnets, the Born charges. Where it can't take the ground state's functional, another stands in. Harmonic vibrations give the ions' part. Against measurements, r²SCAN's electronic permittivity was typically 5% off (HSE06's 2%), at worst 31% high or 66% low, and the top frequency 3%. Across 120 crystals, r²SCAN's static permittivity was typically 4% off below 20, and 21% above. Our DFT code gives the electrons' response and force constants. A repeat uses VASP. Our own scripts take slopes where runs give only forces or Berry phases, impose symmetry and sum rules, find the modes, and apply Gonze and Lee's formulas."}, "notes": ["Our DFT code calculated the response to a field and the vibrations at Γ by perturbation theory in LDA, for the relaxed crystal. The k-mesh may be coarse for the vibrations. It wasn't refined further, since a small error in their forces would change the static permittivity by under 4%."], "structure": {"cell": {"a": 6.774, "c": 11.383}, "sites": [["Ba", "4a", 0, 0, 0.25], ["La", "8h", 0.1727, 0.6727, 0], ["Zn", "4b", 0, 0.5, 0.25], ["O", "4c", 0, 0, 0], ["O", "16l", 0.1464, 0.6464, 0.3659]], "relaxed_in": "LDA", "starting_structure": "a measured one from the Crystallography Open Database"}, "values": {"electronic_permittivity": 4.9, "static_permittivity": 28.9, "refractive_index": 2.214, "birefringence": 0.031, "lowest_optical_vibration_at_Γ_in_cm⁻¹": 70, "highest_vibration_at_Γ_without_the_longitudinal_shift_in_cm⁻¹": 637, "highest_vibration_at_Γ_with_the_longitudinal_shift_in_cm⁻¹": 640}, "notes_on_the_results": {"notes": ["Electronic permittivity ε∞, with the ions held: 4.95 in the plane of a and b and 4.81 along c, with a mean of 4.90. Well below the gap and above the vibrations, the mean gives a refractive index of 2.214, and the birefringence is 0.031, with the lower index for a field along c.", "Born charges in e, as means over directions: Ba +2.72 (principal values +2.54, +2.54 and +3.07), La +4.17 (principal values +3.66, +4.22 and +4.64), Zn +1.94 (principal values +1.66, +1.66 and +2.49), O1 −2.75 (principal values −3.12, −3.12 and −2.01), O2 −2.56 (principal values −3.15, −2.30 and −2.23).", "Static permittivity, with the ions free and the cell held: 31.1 in the plane of a and b and 24.4 along c, with a mean of 28.9. Of the 24.0 that the ions add to the mean, 7.16 comes from the vibration at 175 cm⁻¹ (kinetic energy 57% O and 43% La), 5.41 from that at 142 cm⁻¹ (48% La, 35% Zn and 15% O) and 3.34 from that at 214 cm⁻¹ (55% O, 32% Zn and 12% La). The lowest vibration that adds 0.1 or more is at 97 cm⁻¹ (70% Ba and 27% La), and adds 0.60. The polar vibrations' mean frequency, weighted by what each adds and taken over inverse squares, is 159 cm⁻¹.", "Optical vibrations at Γ, without the longitudinal shift, run from 70 to 637 cm⁻¹, and number 51. The lowest one's kinetic energy is 71% Ba and 28% La, and the highest one's 100% O. With the field that a long polar wave brings, the highest frequency in any direction is 640 cm⁻¹, and that vibration's kinetic energy is 87% O."]}, "run_times": {"this_calculation": ["Our DFT code, LDA DFPT Γ-point phonons, permittivity and Born charges with their ground state (18 atoms, 32 k-points, 32-point k-mesh for the density and further k-points of its own for the field's response): 22 s on 16 vCPUs (AMD EPYC)."]}}